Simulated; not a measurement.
{"formula": "Cs2PdPu3O12", "space_group": "R-3", "property": "Bader charges", "method": {"name": "r²SCAN+U (U = 1 eV on Pu), with Bader's analysis of the density", "program": "our DFT code", "known_error": "In our tests on over 100 crystals, our DFT code's and VASP's mean charges of an element differed by 0.01 e in the median, and by about 0.3 e at most, in perchlorates, where our DFT code's match a calculation with all the electrons."}, "notes": ["Sites are numbered by element in the order of the structure's list, and are given only where an element's atoms differ by 0.05 e or more.", "A Bader charge is not an oxidation state: in a salt it's usually smaller, and in an alloy it also counts how the atoms share the space.", "Our own script averages the atoms' charges, and gives any maximum of the density on a bond between two like atoms of a non-metal or metalloid to those atoms.", "The values leave out spin–orbit coupling.", "The remaining notes are on the crystal's structure and ground state.", "An order of f orbitals can distort a crystal far more here than it really does.", "With spin–orbit coupling a gap in r²SCAN+U is usually too narrow, so it needn't be nearer the real one than the gap without.", "r²SCAN+U can choose the wrong magnetic order, or give one to a crystal that really has none."], "caution": "The crystal's structure or ground state is in some doubt; see the notes after the results.", "values": {"mean_charges_e": {"Cs": 0.92, "Pd": 1.6, "Pu": 2.7, "O": -0.96}, "charges_of_unlike_sites_e": {"O1": -1.01, "O2": -0.91}, "mean_basin_volumes_Å3": {"Cs": 40.0, "Pd": 10.9, "Pu": 14.2, "O": 15.5}}, "structure": {"cell": {"a": 7.893, "c": 17.789}, "sites": [["Cs", "6c", 0, 0, 0.37], ["Pd", "3a", 0, 0, 0], ["Pu", "9d", 0.5, 0, 0.5], ["O", "18f", 0.0801, 0.514, 0.8593], ["O", "18f", 0.0893, 0.5437, 0.6063]], "relaxed_in": "r²SCAN+U (U = 1 eV on Pu)", "starting_structure": "a calculated one from the Alexandria database"}, "ground_state": {"method": "r²SCAN+U", "program": "our DFT code", "energy_above_hull_meV_per_atom": 65, "magnetic_order": "ferromagnetic"}, "notes_on_the_results": {"notes": ["The remaining notes are on the crystal's structure and ground state.", "The crystal's relaxation began in space group R-3m with 18 atoms in the primitive cell, and didn't keep that symmetry.", "The ground state's moments on plutonium are the spins alone, without the orbital moments that spin–orbit coupling brings. The real moments on plutonium, and their order, may be quite different, or they may vanish."]}, "run_times": {"this_property": ["Our DFT code, r²SCAN+U single point with Bader charges (18 atoms, 196 k-points, spin-polarised): 37 s on 16 vCPUs (Intel Xeon)."]}}